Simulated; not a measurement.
{"formula": "TiRu7O16", "space_group": "Immm", "property": "surface energy and work function", "of": {"face": "(0 0 1)", "terminations": ["TiRuO4, with Ru2O4 at 1.54 Å beneath it as cut", "Ru2O4, with Ru2O4 at 1.55 Å and Ru2O4 at 3.09 Å beneath it as cut"]}, "method": {"name": "r²SCAN on a slab", "program": "dft", "known_error": "In our r²SCAN tests on four faces of Fe and Ni, work functions were 0.25 to 1.0 eV too low, and Fe's mean surface energy matched measurement; other magnets' are untested."}, "notes": ["Those differ slightly, which adds to the error of any difference between the runs, and can by itself fail a check.", "The slab was started in the crystal's magnetic order, and no other was tried at the face.", "The surface stress is rough: in our test on one face of a metal, it went from 0.8 to 1.9 N/m with the mesh and the thickness.", "The moments are sizes, for each element's outermost atoms, however deep those lie. Each is within a sphere whose radius is about 0.4 of its atom's shortest bond, so a change in that bond at the face changes the value by that alone.", "The cut breaks 14.6 Ru–O (1.99 to 2.00 Å) and 4.9 Ti–O (1.97 Å) bonds per nm², for the two new faces together.", "The slab's two sides differ, so its energy and stress are their means, and any pair of numbers is in the order of the terminations.", "The slab is bare and stoichiometric. A learned potential (PET-OMat) chose its cut and starting positions, from which r²SCAN relaxed it, with its middle held. A reconstruction may have been missed, and no other thickness was tried.", "The remaining notes are on the crystal's structure and ground state.", "Without a U, r²SCAN can turn an insulating oxide or halide with moments into a metal.", "r²SCAN can give a metal moments that are too large, or that the real one lacks, and can choose the wrong order."], "caution": "The crystal's structure or ground state is in some doubt; see the notes after the results.", "structure": {"cell": {"a": 6.401, "b": 6.406, "c": 12.325}, "sites": [["Ti", "2a", 0, 0, 0], ["Ru", "2c", 0.5, 0.5, 0], ["Ru", "4i", 0, 0, 0.2483], ["Ru", "4j", 0.5, 0, 0.126], ["Ru", "4j", 0.5, 0, 0.3744], ["O", "4e", 0.3061, 0, 0], ["O", "4f", 0.1958, 0.5, 0], ["O", "8l", 0, 0.1962, 0.374], ["O", "8l", 0, 0.1973, 0.1222], ["O", "8m", 0.3018, 0, 0.2499]], "relaxed_in": "r²SCAN", "starting_structure": "an ordered model of a disordered alloy, made by putting other elements into a structure from the Materials Project or the Crystallography Open Database and relaxing it with the learned potential PET-OMat", "slab": {"atoms": 48, "thickness_A": 12.3, "surface_cell": {"a": 6.4, "b": 6.41, "gamma": 90.0}}}, "values": {"mean_surface_energy_J_per_m2": 1.93, "work_function_eV": [4.63, 4.43], "mean_tensile_surface_stress_averaged_over_directions_N_per_m": -0.5, "outer_atoms_move_out_from_slab_middle_A": [{"O": -0.07, "Ti": -0.35, "Ru": -0.13}, {"Ru": -0.11, "O": -0.09}], "moment_within_spheres_of_topmost_atoms_μB": [{"Ru": 0.67}, {"Ru": 0.56}], "their_moment_within_spheres_in_the_crystal_μB": [{"Ru": 0.79}, {"Ru": 0.89}]}, "ground_state": {"method": "r²SCAN", "program": "dft", "energy_above_hull_meV_per_atom": 22, "magnetic_order": "ferrimagnetic"}, "notes_on_the_results": {"notes": ["The remaining notes are on the crystal's structure and ground state.", "The ground state leaves out spin–orbit coupling, which is strong on Ru, and can change or remove the moments, and with them the order and any gap."]}, "run_times": {"this_property": ["The learned potential PET-OMat, first guess at the structure, which DFT may not use (24 atoms): 8 s on 4 vCPUs (AMD EPYC).", "The learned potential PET-OMat, screening and relaxations of candidate slabs, 4 runs: from 87 s (at most 96 atoms, 1 face) to 6.5 min (at most 96 atoms, 11 faces) on 16 vCPUs (AMD EPYC), summing to 14 min.", "r²SCAN relaxation in a fixed cell, 3 runs (spin-polarised, cell with vacuum): from 1.9 min (48 atoms, 36 k-points, 6 steps) to 6.9 min (48 atoms, 30 k-points, 11 steps) on 16 vCPUs (AMD EPYC), summing to 12 min.", "r²SCAN single point, 5 runs (spin-polarised): from 1.8 min (24 atoms, 891 k-points) to 6.7 min (48 atoms, 72 k-points, cell with vacuum) on 16 vCPUs (AMD EPYC), summing to 19 min.", "r²SCAN single point (48 atoms, 81 k-points, spin-polarised, cell with vacuum): 6.2 min on 16 vCPUs (AMD EPYC).", "Together these used 14 vCPU-hours.", "These runs were for 3 cuts of its faces together."]}}